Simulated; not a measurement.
{"formula": "CsCdInCl6", "space_group": "P312", "property": "effective masses", "method": {"name": "r²SCAN+rVV10 without spin–orbit coupling or phonons, as the bare bands' conductivity masses, averaged over each edge's carriers at 300 K", "program": "The DFT code and BoltzTraP2 26.3.1", "known_error": "We have no test on bands as narrow as its holes', whose masses depend strongly on the functional, and whose real carriers often hop as small polarons, while in our tests the electrons' masses of 12 semiconductors were 8% off HSE06's."}, "notes": ["A carrier's mass is the harmonic mean over directions.", "The distance to the next band is the least at one k-point, among the states within 0.1 eV of the edge.", "The remaining notes are on the crystal's structure and ground state.", "The gap of a halide in r²SCAN+rVV10 is typically 25 to 35% too narrow, by our tests."], "structure": {"cell": {"a": 6.661, "c": 7.74}, "sites": [["Cs", "1a", 0, 0, 0], ["Cd", "1d", "1/3", "2/3", 0.5], ["In", "1f", "2/3", "1/3", 0.5], ["Cl", "6l", 0.373, 0.0111, 0.6903]], "relaxed_in": "r²SCAN+rVV10", "starting_structure": "a calculated one from the Alexandria database"}, "values": {"electron_mass_mₑ": 0.76, "electron_masses_by_direction_mₑ": {"in the ab plane": 0.77, "along c": 0.75}, "electron_density_of_states_mass_mₑ": 0.71, "effective_density_of_conduction_states_at_300_K_per_cm3": 1.5e+19, "conduction_bottom_at": "Γ", "distance_to_the_next_conduction_band_eV": 1.09, "hole_mass_mₑ": 9.4, "hole_masses_by_direction_mₑ": {"in the ab plane": 7.0, "along c": 31}, "hole_density_of_states_mass_mₑ": 19, "effective_density_of_valence_states_at_300_K_per_cm3": 2.1e+21, "valence_top_at": "Γ", "distance_to_the_next_valence_band_eV": 0.0}, "ground_state": {"method": "r²SCAN+rVV10", "program": "dft", "energy_above_hull_meV_per_atom": 31, "magnetic_order": "none"}, "run_times": {"this_property": ["r²SCAN+rVV10 single point with band energies, 3 runs (9 atoms, 48 k-points): from 6 s (bands at 1 k-point) to 24 s (bands at 48 k-points) on 4 vCPUs, summing to 40 s.", "r²SCAN+rVV10 single point with band energies, 3 runs (9 atoms, 48 k-points): from 9 s (bands at 164 k-points) to 12 s (bands at 320 k-points) on 16 vCPUs (AMD EPYC), summing to 32 s.", "BoltzTraP2, band interpolation and Boltzmann transport (9 atoms, 7 bands, 221 irreducible k-points): 5 s on 4 vCPUs (Intel Xeon).", "Together these used 12 vCPU-minutes."]}}